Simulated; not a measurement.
{"series": "Metals through monolayer 1H-MoS₂ with two S vacancies, one in each face and as close as they can be", "what_changes": "the metal", "about": "These values are gathered from the members' own records, and the series may have further members that aren't given here. A pair of members is compared in the methods that have both. The methods disagree on it if two put it in opposite orders, each by more than any stated margin, and it's otherwise too close to tell if one is within that margin. Signs are counted likewise. A percentage is null where the mean size is within the margin. Agreement between methods doesn't show that they're right.", "quantities": [{"quantity": "the barrier for one neutral atom to pass through, from where it lands on the upper face (0 where it falls into the opening; a low one can hide a deep trap, as it leaves out the energy to get away), in eV", "methods_and_checks": ["Plane-wave PAW DFT in our DFT code, on a neutral, free-standing sheet. r²SCAN+rVV10 (in TaS₂ and NbS₂, rev-vdW-DF2) relaxed the minima and paths, which the learned potential PET-MAD-S 1.6 proposed, and the other functionals are single points at its structures. The barriers are unchecked, as we found no measured one for a metal's passage through a known opening. Against related measurements, mostly on supported sheets or bulk crystals, r²SCAN+rVV10 missed two of our marks. Taking a top under the free atom's energy plus 0.3 eV as passable, it gave 4 of 5 reported outcomes (3 of them inferred with DFT's help), but not the only one that was blocked, Au at bilayer silica. For K on graphene it gave a binding 46% (0.46 eV) stronger, and a height just over 7% lower, than those on graphite, against marks of 25% and 7%. It met our marks on 6 bond lengths in graphene's holes (1.2% off on average; 4 are EXAFS fits of N-doped carbon powders) and on adatoms' sites and magnetism (5 of 6 right, but not Co's site). The search can miss a lower path or minimum. A second one, with other random starts and twice the effort, moved 5 of 58 random cases' barriers by over 0.1 eV: one down by 0.4 eV (53%), and four up by 8 to 14%. Another learned potential led DFT to a barrier over 0.1 eV lower in 2 of 27 (by 4 to 5%), and to such a deeper minimum in 1 of 28 (by 7% of its binding). Cells about twice as large moved 10 barriers by 0.05 eV on average (1.5% of their mean, but 45% of the smallest), and their binding energies by up to 7%, though the cases that depend most on the k-mesh weren't among them. In 4 cases VASP, on the same structures, differed by up to 0.02 eV in the barrier (at most 8%) and up to 0.13 eV in the binding energy (29% of that one)."], "members": [{"member": "Li", "note": "The path crosses the sheet about 3.5 Å from the defect's middle, and so beside the opening.", "r²SCAN+rVV10": 4.64, "HSE06+rVV10": 4.6, "rev-vdW-DF2": 4.48, "RPBE": 4.55}, {"member": "Na", "r²SCAN+rVV10": 6.37, "HSE06+rVV10": 5.97, "rev-vdW-DF2": 6.22, "RPBE": 6.52}, {"member": "Al", "note": "In r²SCAN+rVV10 the cell's moment is 3 μB at the upper landing and 1 at the top, so the barrier assumes that the spin changes freely on the way.", "r²SCAN+rVV10": 2.5, "HSE06+rVV10": 2.36, "rev-vdW-DF2": 2.39, "RPBE": 2.49}, {"member": "K", "r²SCAN+rVV10": 7.79, "HSE06+rVV10": 7.24, "rev-vdW-DF2": 7.59, "RPBE": 8.18}, {"member": "Ca", "r²SCAN+rVV10": 6.03, "HSE06+rVV10": 5.58, "rev-vdW-DF2": 5.79, "RPBE": 6.21}, {"member": "Ti", "r²SCAN+rVV10": 3.74, "HSE06+rVV10": 3.74, "rev-vdW-DF2": 3.5, "RPBE": 3.79}, {"member": "V", "r²SCAN+rVV10": 2.68, "HSE06+rVV10": 3.02, "rev-vdW-DF2": 2.33, "RPBE": 2.66}, {"member": "Cr", "note": "In r²SCAN+rVV10 the cell's moment is 4 μB at the upper landing and 0 at the top, so the barrier assumes that the spin changes freely on the way. The top is a crossing of two electronic states, and not a smooth saddle. Other functionals would put that crossing elsewhere, so their single points there are probably too low.", "r²SCAN+rVV10": 3.16, "HSE06+rVV10": 3.73, "rev-vdW-DF2": 2.28, "RPBE": 2.8}, {"member": "Fe", "r²SCAN+rVV10": 2.67, "HSE06+rVV10": 3.34, "rev-vdW-DF2": 2.11, "RPBE": 2.55}, {"member": "Ni", "note": "In r²SCAN+rVV10 the cell's moment is 0 μB at the upper landing and 2 at the top, so the barrier assumes that the spin changes freely on the way. The top is a crossing of two electronic states, and not a smooth saddle. Other functionals would put that crossing elsewhere, so their single points there are probably too low.", "r²SCAN+rVV10": 2.2, "HSE06+rVV10": 2.39, "rev-vdW-DF2": 2.19, "RPBE": 2.5}, {"member": "Cu", "r²SCAN+rVV10": 3.0, "HSE06+rVV10": 3.31, "rev-vdW-DF2": 3.05, "RPBE": 3.41}, {"member": "Zn", "note": "In r²SCAN+rVV10 the cell's moment is 2 μB at the upper landing and 0 at the top, so the barrier assumes that the spin changes freely on the way.", "r²SCAN+rVV10": 2.83, "HSE06+rVV10": 2.65, "rev-vdW-DF2": 2.77, "RPBE": 3.04}, {"member": "Ga", "r²SCAN+rVV10": 2.93, "HSE06+rVV10": 2.71, "rev-vdW-DF2": 3.13, "RPBE": 3.32}, {"member": "Sr", "r²SCAN+rVV10": 6.99, "HSE06+rVV10": 6.26, "rev-vdW-DF2": 6.93, "RPBE": 7.37}, {"member": "Y", "r²SCAN+rVV10": 5.01, "HSE06+rVV10": 4.44, "rev-vdW-DF2": 4.94, "RPBE": 5.24}, {"member": "Zr", "r²SCAN+rVV10": 4.11, "HSE06+rVV10": 3.68, "rev-vdW-DF2": 4.04, "RPBE": 4.29}, {"member": "Nb", "r²SCAN+rVV10": 3.58, "HSE06+rVV10": 3.41, "rev-vdW-DF2": 3.46, "RPBE": 3.68}, {"member": "Mo", "note": "In r²SCAN+rVV10 the cell's moment is 2 μB at the upper landing and 0 at the top, so the barrier assumes that the spin changes freely on the way.", "r²SCAN+rVV10": 2.69, "HSE06+rVV10": 2.62, "rev-vdW-DF2": 2.47, "RPBE": 2.79}, {"member": "Ru", "r²SCAN+rVV10": 2.73, "HSE06+rVV10": 2.71, "rev-vdW-DF2": 2.44, "RPBE": 2.87}, {"member": "Rh", "r²SCAN+rVV10": 2.8, "HSE06+rVV10": 2.85, "rev-vdW-DF2": 2.68, "RPBE": 3.09}, {"member": "Pd", "r²SCAN+rVV10": 3.83, "HSE06+rVV10": 3.83, "rev-vdW-DF2": 3.73, "RPBE": 4.16}, {"member": "Ag", "r²SCAN+rVV10": 4.27, "HSE06+rVV10": 4.0, "rev-vdW-DF2": 4.21, "RPBE": 4.63}, {"member": "In", "r²SCAN+rVV10": 4.25, "HSE06+rVV10": 3.5, "rev-vdW-DF2": 4.47, "RPBE": 4.92}, {"member": "Sn", "note": "In r²SCAN+rVV10 the cell's moment is 2 μB at the upper landing and 0 at the top, so the barrier assumes that the spin changes freely on the way.", "r²SCAN+rVV10": 3.72, "HSE06+rVV10": 3.27, "rev-vdW-DF2": 3.72, "RPBE": 4.02}, {"member": "Sb", "r²SCAN+rVV10": 3.57, "HSE06+rVV10": 2.93, "rev-vdW-DF2": 3.71, "RPBE": 4.04}, {"member": "Cs", "note": "In r²SCAN+rVV10 the cell's moment is 1 μB at the upper landing and 3 at the top, so the barrier assumes that the spin changes freely on the way.", "r²SCAN+rVV10": 8.68, "HSE06+rVV10": 7.57, "rev-vdW-DF2": 8.78, "RPBE": 9.4}, {"member": "Hf", "r²SCAN+rVV10": 3.93, "HSE06+rVV10": 3.58, "rev-vdW-DF2": 3.93, "RPBE": 4.17}, {"member": "Ta", "r²SCAN+rVV10": 3.59, "HSE06+rVV10": 3.31, "rev-vdW-DF2": 3.6, "RPBE": 3.81}, {"member": "W", "note": "In r²SCAN+rVV10 the opening holds the atom 3.2 eV more tightly than the perfect sheet does, so getting away costs more than passing.", "r²SCAN+rVV10": 2.85, "HSE06+rVV10": 2.77, "rev-vdW-DF2": 2.83, "RPBE": 3.02}, {"member": "Re", "note": "In r²SCAN+rVV10 the opening holds the atom 2.8 eV more tightly than the perfect sheet does, so getting away costs more than passing.", "r²SCAN+rVV10": 2.3, "HSE06+rVV10": 2.21, "rev-vdW-DF2": 2.22, "RPBE": 2.43}, {"member": "Ir", "note": "In r²SCAN+rVV10 the opening holds the atom 2.1 eV more tightly than the perfect sheet does, so getting away costs more than passing.", "r²SCAN+rVV10": 1.8, "HSE06+rVV10": 1.75, "rev-vdW-DF2": 1.83, "RPBE": 2.16}, {"member": "Pt", "r²SCAN+rVV10": 2.71, "HSE06+rVV10": 2.66, "rev-vdW-DF2": 2.74, "RPBE": 3.07}, {"member": "Au", "r²SCAN+rVV10": 3.35, "HSE06+rVV10": 3.09, "rev-vdW-DF2": 3.37, "RPBE": 3.73}, {"member": "Pb", "r²SCAN+rVV10": 4.55, "HSE06+rVV10": 3.9, "rev-vdW-DF2": 4.58, "RPBE": 4.98}, {"member": "Bi", "r²SCAN+rVV10": 4.42, "HSE06+rVV10": 3.71, "rev-vdW-DF2": 4.52, "RPBE": 4.92}], "agreement": {"margin": 0.1, "all methods": {"on_each_member's_sign": {"agree": 35, "disagree": 0}, "on_each_pair's_order": {"agree": 472, "disagree": 57, "too_close_to_tell": 66}}, "HSE06+rVV10 against r²SCAN+rVV10": {"on_each_member's_sign": {"agree": 35, "disagree": 0}, "on_each_pair's_order": {"agree": 507, "disagree": 30, "too_close_to_tell": 58}, "mean_difference": -0.217, "mean_absolute_difference_as_percent_of_the_mean_size": 8.7, "mean_absolute_difference_in_changes_between_members_as_percent_of_their_mean_size": 25.6}, "rev-vdW-DF2 against r²SCAN+rVV10": {"on_each_member's_sign": {"agree": 35, "disagree": 0}, "on_each_pair's_order": {"agree": 536, "disagree": 12, "too_close_to_tell": 47}, "mean_difference": -0.0926, "mean_absolute_difference_as_percent_of_the_mean_size": 3.7, "mean_absolute_difference_in_changes_between_members_as_percent_of_their_mean_size": 12.5}, "RPBE against r²SCAN+rVV10": {"on_each_member's_sign": {"agree": 35, "disagree": 0}, "on_each_pair's_order": {"agree": 541, "disagree": 9, "too_close_to_tell": 45}, "mean_difference": 0.244, "mean_absolute_difference_as_percent_of_the_mean_size": 7.1, "mean_absolute_difference_in_changes_between_members_as_percent_of_their_mean_size": 14.4}}}, {"quantity": "the atom's binding energy in the deepest minimum that was found at the opening with the sheet's atoms in their places, from the free atom (positive where it binds), in eV", "methods_and_checks": ["Plane-wave PAW DFT in our DFT code, on a neutral, free-standing sheet. r²SCAN+rVV10 (in TaS₂ and NbS₂, rev-vdW-DF2) relaxed the minima and paths, which the learned potential PET-MAD-S 1.6 proposed, and the other functionals are single points at its structures. The barriers are unchecked, as we found no measured one for a metal's passage through a known opening. Against related measurements, mostly on supported sheets or bulk crystals, r²SCAN+rVV10 missed two of our marks. Taking a top under the free atom's energy plus 0.3 eV as passable, it gave 4 of 5 reported outcomes (3 of them inferred with DFT's help), but not the only one that was blocked, Au at bilayer silica. For K on graphene it gave a binding 46% (0.46 eV) stronger, and a height just over 7% lower, than those on graphite, against marks of 25% and 7%. It met our marks on 6 bond lengths in graphene's holes (1.2% off on average; 4 are EXAFS fits of N-doped carbon powders) and on adatoms' sites and magnetism (5 of 6 right, but not Co's site). The search can miss a lower path or minimum. A second one, with other random starts and twice the effort, moved 5 of 58 random cases' barriers by over 0.1 eV: one down by 0.4 eV (53%), and four up by 8 to 14%. Another learned potential led DFT to a barrier over 0.1 eV lower in 2 of 27 (by 4 to 5%), and to such a deeper minimum in 1 of 28 (by 7% of its binding). Cells about twice as large moved 10 barriers by 0.05 eV on average (1.5% of their mean, but 45% of the smallest), and their binding energies by up to 7%, though the cases that depend most on the k-mesh weren't among them. In 4 cases VASP, on the same structures, differed by up to 0.02 eV in the barrier (at most 8%) and up to 0.13 eV in the binding energy (29% of that one)."], "members": [{"member": "Li", "note": "The path crosses the sheet about 3.5 Å from the defect's middle, and so beside the opening.", "r²SCAN+rVV10": 2.67, "HSE06+rVV10": 2.81, "rev-vdW-DF2": 2.46, "RPBE": 2.21}, {"member": "Na", "r²SCAN+rVV10": 2.47, "HSE06+rVV10": 2.55, "rev-vdW-DF2": 2.14, "RPBE": 1.89}, {"member": "Al", "r²SCAN+rVV10": 2.6, "HSE06+rVV10": 2.92, "rev-vdW-DF2": 2.22, "RPBE": 1.76}, {"member": "K", "r²SCAN+rVV10": 2.97, "HSE06+rVV10": 3.03, "rev-vdW-DF2": 2.6, "RPBE": 2.23}, {"member": "Ca", "r²SCAN+rVV10": 3.9, "HSE06+rVV10": 3.82, "rev-vdW-DF2": 3.39, "RPBE": 2.83}, {"member": "Ti", "r²SCAN+rVV10": 4.83, "HSE06+rVV10": 4.86, "rev-vdW-DF2": 5.23, "RPBE": 4.45}, {"member": "V", "r²SCAN+rVV10": 3.82, "HSE06+rVV10": 3.75, "rev-vdW-DF2": 4.11, "RPBE": 3.37}, {"member": "Cr", "note": "The top is a crossing of two electronic states, and not a smooth saddle. Other functionals would put that crossing elsewhere, so their single points there are probably too low.", "r²SCAN+rVV10": 2.67, "HSE06+rVV10": 2.79, "rev-vdW-DF2": 2.66, "RPBE": 2.08}, {"member": "Fe", "r²SCAN+rVV10": 3.63, "HSE06+rVV10": 3.22, "rev-vdW-DF2": 3.6, "RPBE": 2.89}, {"member": "Ni", "note": "The top is a crossing of two electronic states, and not a smooth saddle. Other functionals would put that crossing elsewhere, so their single points there are probably too low.", "r²SCAN+rVV10": 3.95, "HSE06+rVV10": 3.29, "rev-vdW-DF2": 4.17, "RPBE": 3.36}, {"member": "Cu", "r²SCAN+rVV10": 3.13, "HSE06+rVV10": 2.97, "rev-vdW-DF2": 2.69, "RPBE": 2.08}, {"member": "Zn", "r²SCAN+rVV10": 0.64, "HSE06+rVV10": 0.94, "rev-vdW-DF2": 0.09, "RPBE": -0.41}, {"member": "Ga", "r²SCAN+rVV10": 2.47, "HSE06+rVV10": 2.69, "rev-vdW-DF2": 2.37, "RPBE": 1.78}, {"member": "Sr", "r²SCAN+rVV10": 4.09, "HSE06+rVV10": 4.09, "rev-vdW-DF2": 3.5, "RPBE": 2.89}, {"member": "Y", "r²SCAN+rVV10": 5.49, "HSE06+rVV10": 5.81, "rev-vdW-DF2": 5.19, "RPBE": 4.41}, {"member": "Zr", "r²SCAN+rVV10": 6.27, "HSE06+rVV10": 6.86, "rev-vdW-DF2": 6.5, "RPBE": 5.54}, {"member": "Nb", "r²SCAN+rVV10": 5.45, "HSE06+rVV10": 5.84, "rev-vdW-DF2": 5.9, "RPBE": 4.81}, {"member": "Mo", "r²SCAN+rVV10": 3.54, "HSE06+rVV10": 3.79, "rev-vdW-DF2": 4.19, "RPBE": 3.07}, {"member": "Ru", "r²SCAN+rVV10": 4.72, "HSE06+rVV10": 4.55, "rev-vdW-DF2": 4.88, "RPBE": 3.85}, {"member": "Rh", "r²SCAN+rVV10": 4.6, "HSE06+rVV10": 4.41, "rev-vdW-DF2": 4.88, "RPBE": 3.82}, {"member": "Pd", "r²SCAN+rVV10": 4.32, "HSE06+rVV10": 3.93, "rev-vdW-DF2": 3.98, "RPBE": 3.05}, {"member": "Ag", "r²SCAN+rVV10": 2.54, "HSE06+rVV10": 2.6, "rev-vdW-DF2": 2.13, "RPBE": 1.37}, {"member": "In", "r²SCAN+rVV10": 2.56, "HSE06+rVV10": 2.78, "rev-vdW-DF2": 2.4, "RPBE": 1.75}, {"member": "Sn", "r²SCAN+rVV10": 3.1, "HSE06+rVV10": 3.47, "rev-vdW-DF2": 3.02, "RPBE": 2.2}, {"member": "Sb", "r²SCAN+rVV10": 2.89, "HSE06+rVV10": 3.37, "rev-vdW-DF2": 3.03, "RPBE": 2.06}, {"member": "Cs", "r²SCAN+rVV10": 3.26, "HSE06+rVV10": 3.34, "rev-vdW-DF2": 2.87, "RPBE": 2.36}, {"member": "Hf", "r²SCAN+rVV10": 6.41, "HSE06+rVV10": 6.78, "rev-vdW-DF2": 6.17, "RPBE": 5.28}, {"member": "Ta", "r²SCAN+rVV10": 6.48, "HSE06+rVV10": 6.82, "rev-vdW-DF2": 6.42, "RPBE": 5.45}, {"member": "W", "r²SCAN+rVV10": 5.13, "HSE06+rVV10": 5.42, "rev-vdW-DF2": 5.72, "RPBE": 4.43}, {"member": "Re", "r²SCAN+rVV10": 4.48, "HSE06+rVV10": 4.43, "rev-vdW-DF2": 4.66, "RPBE": 3.47}, {"member": "Ir", "r²SCAN+rVV10": 5.33, "HSE06+rVV10": 5.32, "rev-vdW-DF2": 5.59, "RPBE": 4.38}, {"member": "Pt", "r²SCAN+rVV10": 5.5, "HSE06+rVV10": 5.37, "rev-vdW-DF2": 5.42, "RPBE": 4.32}, {"member": "Au", "r²SCAN+rVV10": 3.13, "HSE06+rVV10": 3.17, "rev-vdW-DF2": 2.74, "RPBE": 1.78}, {"member": "Pb", "r²SCAN+rVV10": 3.05, "HSE06+rVV10": 3.4, "rev-vdW-DF2": 3.05, "RPBE": 2.17}, {"member": "Bi", "r²SCAN+rVV10": 2.57, "HSE06+rVV10": 3.11, "rev-vdW-DF2": 2.79, "RPBE": 1.77}], "agreement": {"margin": 0.1, "all methods": {"on_each_member's_sign": {"agree": 34, "disagree": 1}, "on_each_pair's_order": {"agree": 488, "disagree": 53, "too_close_to_tell": 54}}, "HSE06+rVV10 against r²SCAN+rVV10": {"on_each_member's_sign": {"agree": 35, "disagree": 0}, "on_each_pair's_order": {"agree": 526, "disagree": 13, "too_close_to_tell": 56}, "mean_difference": 0.104, "mean_absolute_difference_as_percent_of_the_mean_size": 6.1, "mean_absolute_difference_in_changes_between_members_as_percent_of_their_mean_size": 20.5}, "rev-vdW-DF2 against r²SCAN+rVV10": {"on_each_member's_sign": {"agree": 34, "disagree": 0, "too_close_to_tell": 1}, "on_each_pair's_order": {"agree": 522, "disagree": 21, "too_close_to_tell": 52}, "mean_difference": -0.0543, "mean_absolute_difference_as_percent_of_the_mean_size": 7.5, "mean_absolute_difference_in_changes_between_members_as_percent_of_their_mean_size": 25.3}, "RPBE against r²SCAN+rVV10": {"on_each_member's_sign": {"agree": 34, "disagree": 1}, "on_each_pair's_order": {"agree": 516, "disagree": 18, "too_close_to_tell": 61}, "mean_difference": -0.855, "mean_absolute_difference_as_percent_of_the_mean_size": 22.2, "mean_absolute_difference_in_changes_between_members_as_percent_of_their_mean_size": 18.9}}}]}